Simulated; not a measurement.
{"formula": "KTa5O13", "space_group": "Pbcm", "property": "Bader charges", "method": {"name": "r²SCAN, with Bader's analysis of the density", "program": "our DFT code", "known_error": "In our tests on over 100 crystals, our DFT code's and VASP's mean charges of an element differed by 0.01 e in the median, and by about 0.3 e at most, in perchlorates, where our DFT code's match a calculation with all the electrons."}, "notes": ["Sites are numbered by element in the order of the structure's list, and are given only where an element's atoms differ by 0.05 e or more.", "A Bader charge is not an oxidation state: in a salt it's usually smaller, and in an alloy it also counts how the atoms share the space.", "Our own script averages the atoms' charges, and gives any maximum of the density on a bond between two like atoms of a non-metal or metalloid to those atoms.", "The values leave out spin–orbit coupling.", "The remaining notes are on the crystal's structure and ground state.", "In a wide-gap oxide of Ti, V, Nb, Ta, Mo or W, the gap in r²SCAN is typically 0 to 15% below the measured edge of absorption, by our tests."], "structure": {"cell": {"a": 5.668, "b": 10.733, "c": 16.846}, "sites": [["K", "4d", 0.2042, 0.1741, 0.25], ["Ta", "4c", 0.3337, 0.25, 0], ["Ta", "8e", 0.1616, 0.5632, 0.0762], ["Ta", "8e", 0.3445, 0.6336, 0.637], ["O", "4d", 0.3672, 0.8461, 0.25], ["O", "8e", 0.0892, 0.5165, 0.6372], ["O", "8e", 0.1289, 0.106, 0.5036], ["O", "8e", 0.1314, 0.7185, 0.1259], ["O", "8e", 0.3621, 0.625, 0.5127], ["O", "8e", 0.4002, 0.2471, 0.1115], ["O", "8e", 0.4089, 0.0041, 0.6355]], "relaxed_in": "r²SCAN", "starting_structure": "a measured one from the Crystallography Open Database"}, "values": {"mean_charges_e": {"K": 0.9, "Ta": 3.05, "O": -1.24}, "charges_of_unlike_sites_e": {"Ta1": 3.01, "Ta2": 3.04, "Ta3": 3.07, "O1": -1.23, "O2": -1.22, "O3": -1.3, "O4": -1.22, "O5": -1.3, "O6": -1.22, "O7": -1.19}, "mean_basin_volumes_Å3": {"K": 20.1, "Ta": 9.2, "O": 14.2}}, "ground_state": {"method": "r²SCAN", "program": "our DFT code", "energy_above_hull_meV_per_atom": 0, "magnetic_order": "none"}, "run_times": {"this_property": ["Our DFT code, r²SCAN single point with Bader charges (76 atoms, 48 k-points): 58 s on 16 vCPUs (AMD EPYC)."]}}